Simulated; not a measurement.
{"formula": "LaAg2BiS4", "space_group": "P2/m", "property": "refractive index and optical absorption", "method": {"name": "r²SCAN by independent particles, moved to HSE06's gap, without excitons, local fields, phonons or spin–orbit coupling", "program": "dft", "known_error": "In our tests on 54 crystals with direct gaps over 1.2 eV, it missed the refractive index measured below the gap by 3% on average, while Abbe numbers were about a quarter too high, and absorption near the edge was often only half the measured."}, "notes": ["If p, d or f levels of Bi form a band edge, spin–orbit coupling mixes them, which can brighten a weak or forbidden transition, though not one that parity forbids, and can shrink the spread between polarisations. r²SCAN misplaces the f levels of La, so the transitions from or to them are unreliable.", "The onsets share the error of HSE06's gap. In our tests on 56 compounds of Tl, Pb or Bi, HSE06 without spin–orbit coupling missed the measured gap by 0.5 eV on average, and was usually too wide.", "Coordinates of k are in the reciprocal axes of the conventional cell.", "The remaining notes are on the crystal's structure and ground state.", "r²SCAN puts Cu's and Ag's filled d levels too high, so such a compound's gap is typically 0.6 to 1.1 eV too narrow, and can close.", "With spin–orbit coupling a gap in r²SCAN is usually too narrow, so it needn't be nearer the real one than the gap without."], "caution": "Some of these results are doubtful; see the notes after them.", "values": {"refractive_index_at_long_wavelengths": 3.1, "electronic_permittivity": 9.59, "refractive_index_at_589_nm": 3.63, "refractive_index_at_589_nm_by_polarisation": {"at 5° from a": 3.43, "nearly perpendicular to the ab plane": 3.66, "along b": 3.78}, "birefringence_at_long_wavelengths": 0.232, "birefringence_at_589_nm": 0.351, "abbe_number": null, "onset_of_direct_absorption_at_1_per_μm_eV": 2.18, "onset_above_band_gap_eV": 0.88, "onset_of_direct_absorption_at_10_per_μm_eV": 2.57, "direct_absorption_at_589_nm_per_μm": 0.68, "efficiency_of_an_ideal_solar_cell_0.5_μm_thick_by_direct_absorption_percent": 11.3}, "structure": {"cell": {"a": 6.639, "b": 4.141, "c": 7.183, "beta": 112.1}, "sites": [["Ag", "1a", 0, 0, 0], ["Ag", "1f", 0, 0.5, 0.5], ["La", "1e", 0.5, 0.5, 0], ["Bi", "1g", 0.5, 0, 0.5], ["S", "2m", 0.2467, 0, 0.7399], ["S", "2n", 0.2418, 0.5, 0.2483]], "relaxed_in": "r²SCAN", "starting_structure": "a calculated one from the Alexandria database"}, "ground_state": {"method": "r²SCAN", "program": "dft", "energy_above_hull_meV_per_atom": 59, "magnetic_order": "none"}, "notes_on_the_results": {"notes": ["Every transition is moved up by 0.55 eV, which makes the least direct gap 1.81 eV, as in HSE06. The band gap in HSE06 is 1.29 eV, and without phonons nothing is absorbed between the two.", "The transition across r²SCAN's least direct gap, at the zone-boundary point k = (0.5, 0, 0), is forbidden or nearly so: its Kane energy 2|p|²/m is under 0.01 eV. The first transition at that point whose mean Kane energy is 1 eV or more lies 1.00 eV higher.", "Direct absorption that is under 1 per μm, but can still matter in a thick piece, begins at the least direct gap of 1.81 eV.", "Some polarisation reaches 1 per μm at 1.98 eV, and at 2.28 eV all of them do, a spread of 0.30 eV. The first polarisation lies at 30° from a and the last at 45° from c, 82° apart.", "Up to 9 eV, the mean ε₂, smoothed by 0.1 eV, has a peak of 17 at 3.6 eV.", "Light of 589 nm lies above the direct gap, so the index there is the real part of a complex one, which we haven't tested and which can change fast with the wavelength. The mean index rises by 0.7818 from 656 to 486 nm, for an Abbe number of 3.4, which doesn't count, since the crystal absorbs at or near those wavelengths.", "Sunlight (AM1.5G) offers 36.0 mA/cm² above the band gap of 1.29 eV, of which a film 500 nm thick on a mirror, with no reflection at its front, absorbs 12.7 by direct transitions. With only the radiative loss of a perfect absorber with that gap, a film's efficiency would be 11.3%. With so indirect a gap a real film also absorbs with a phonon's help, as silicon does, and could be far more efficient.", "Spin–orbit coupling, which is left out, narrows the least direct gap by 0.25 eV, and may move the onsets by as much. The absorption at 589 nm could then be much stronger."]}, "run_times": {"this_property": ["HSE06 single point with band energies (8 atoms, 96 k-points, bands at 8 k-points): 25 s on 16 vCPUs (AMD EPYC).", "r²SCAN single point with independent-particle optics (8 atoms, 96 k-points, 48-point k-mesh for the optics, 91 bands, k·p interpolation between the k-points): 58 s on 4 vCPUs (AMD EPYC).", "r²SCAN single point with independent-particle optics (8 atoms, 96 k-points, 1 k-point for the optics, 25 empty bands): 9 s on 4 vCPUs (AMD EPYC).", "Together these used 11 vCPU-minutes."]}}